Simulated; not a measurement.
{"formula": "TaRu3", "space_group": "P-6m2", "property": "dilute substitutional solute", "of": {"solute": "Rh"}, "method": {"name": "r²SCAN supercell, relaxed in a fixed cell and corrected for its strain", "program": "dft", "known_error": "In pure non-magnetic metals, plain r²SCAN missed 22 measured heats of solution by 0.13 eV on average and up to 0.5, 32 changes of volume by 0.6 Å³ and up to 3.8, with transition metals' the worst, and 18 bindings with a vacancy by 0.07 eV and up to 0.2, and all three heats at saturation were 0.3 to 0.7 eV too high; no compound was checked."}, "notes": ["One atom of Rh took the place of one of Ta or Ru in a supercell of 48 atoms that repeats every 9.5 Å, and the atoms were relaxed in the fixed cell. Each of three unlike sites was calculated.", "No site between the atoms was calculated. Each relaxation kept its starting symmetry, so a lower form with less would have been missed. Zero-point motion and the entropy of vibrations are left out.", "An element's sites are numbered in the order in which the structure lists them.", "The values leave out spin–orbit coupling."], "caution": "The crystal's structure or ground state is in some doubt; see the notes after the results.", "values": {"replaces": "Ta", "heat_of_solution_from_its_element_eV": -2.26, "chemical_potential_of_the_replaced_atom_for_that_heat_from_its_element_eV": -1.07, "heat_of_solution_at_saturation_eV": -1.76, "change_of_volume_Å3_per_solute_atom": -5.1}, "structure": {"cell": {"a": 2.754, "c": 8.909}, "sites": [["Ta", "1a", 0, 0, 0], ["Ru", "1b", 0, 0, 0.5], ["Ru", "2h", "1/3", "2/3", 0.2661]], "relaxed_in": "r²SCAN", "starting_structure": "an ordered model of a disordered alloy, made by putting other elements into a structure from the Materials Project or the Crystallography Open Database and relaxing it with the learned potential PET-OMat"}, "ground_state": {"method": "r²SCAN", "program": "dft", "energy_above_hull_meV_per_atom": 311, "magnetic_order": "none"}, "notes_on_the_results": {"notes": ["Its heat of solution on Ta is −2.26 eV, counted from fcc Rh (space group Fm-3m), so dissolving it gives off heat. That is for the growth of the host that favours the solute most, with a chemical potential, counted from the element at 0 K, of −1.07 eV for Ta, in equilibrium with elemental Ru. It would be −0.24 eV on Ru2 and 0.10 eV on Ru1, in the growth that favours each. At saturation the heat on Ta is −1.76 eV, with chemical potentials, counted from the elements at 0 K, of −0.51 eV for Rh and −1.07 eV for Ta, in equilibrium with elemental Ru and solid TaRh₃ from the Materials Project. With little or no cost even then, it may dissolve far beyond the dilute limit, or form a compound that isn't listed. The host lies 311 meV per atom above its competing phases, which set the chemical potentials. Its own atoms' are on average that much higher, and one element's may be several times that, which would shift the heats.", "Relaxing moves the nearest atoms: 6 Ta by 0.02 Å inwards on average; 6 Ru by 0.05 Å inwards on average. By the cell's stress and the host's bulk modulus, each atom of Rh would shrink the crystal by 5.1 Å³, or 35% of a mean atom's volume. For the fixed cell's strain, 0.02 eV has been taken off its energy there. The Rh has next to no moment.", "The remaining notes are on the crystal's structure and ground state.", "Another structure of this formula, one from the Materials Project in space group Pm-3m, lies 246 meV per atom below the crystal."]}, "run_times": {"this_property": ["Choice of a supercell: 5 s on 16 vCPUs (AMD EPYC).", "r²SCAN single point, 3 runs (4 atoms, 2,592 k-points): 9 to 12 s each on 4 vCPUs, summing to 32 s.", "r²SCAN single point, 6 runs (48 atoms): from 36 s (25 k-points, spin-polarised) to 2.2 min (6×6×6 k-mesh) on 16 vCPUs (AMD EPYC), summing to 7.6 min.", "r²SCAN relaxation in a fixed cell, 6 runs (48 atoms, 25 k-points): from 27 s to 64 s (both of those: 4 steps) on 16 vCPUs (AMD EPYC), summing to 4.1 min.", "Together these used 3.2 vCPU-hours.", "Its runs, timed or not, include those on the perfect crystal, but not any shared ones behind its elements' energies and its competing phases."]}}